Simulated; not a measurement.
{"formula": "NbPdPt6", "space_group": "Fmmm", "property": "optical response and colour of a metal", "method": {"name": "r²SCAN", "program": "dft", "known_error": "In our tests on 21 metals, its reflectance near 633 nm missed the measured one by 4 percentage points in the median, but by 19 to 28 in copper, TiN and AuAl₂, and in an earlier test by 38 in VN."}, "notes": ["The spectrum is that of independent particles, without local fields or spin–orbit coupling. The free electrons' damping isn't calculated, but taken as 0.1 eV. The transitions between bands are smeared by 0.1 eV, and their lifetimes, which would smooth peaks and dips, are left out.", "A reflectance is a flat surface's at normal incidence, and the colour is that of its mirror reflection in daylight. They and ε are means over polarisations. The film is free-standing and has that mean ε, and the sunlight is AM1.5G. The sphere is far smaller than the wavelength, and a value for a range is a mean over photon energy.", "The lowest plasmon is taken as the first energy at which ε₁ rises through zero with an ε₂ under 2, or under 5 if that zero is sharp."], "values": {"unscreened_plasma_energy_of_free_electrons_eV": 3.98, "least_unscreened_plasma_energy_over_polarisations_eV": 3.22, "polarisation_of_plasmon_and_onset": "along a", "lowest_plasmon_eV": null, "interband_onset_eV": null, "reflectance_percent": {"450 nm": 65, "550 nm": 65, "633 nm": 68, "650 nm": 69}, "permittivity_at_633_nm": {"ε1": -10, "ε2": 33}, "interband_ε2": {"0.5 eV": 153, "0.75 eV": 105, "1 eV": 70, "1.25 eV": 52, "1.5 eV": 44, "2 eV": 32, "3 eV": 19, "5 eV": 6.9}, "plasmonic_quality_−ε1/ε2_at_633_nm": 0.32, "colour_CIELAB": {"L*": 85, "a*": 2, "b*": 1, "C*": 2}, "sunlight_absorbed_by_an_opaque_piece_percent": 30, "daylight_through_a_10_nm_film_percent": 14, "width_of_hyperbolic_range_eV": 0.0, "absorption_of_a_small_sphere_in_water_um2_per_um3": {"400 to 700 nm": 10, "700 to 1350 nm": 2.6}, "mean_interband_ε2_from_800_to_2500_nm": 79}, "structure": {"cell": {"a": 5.57, "b": 7.92, "c": 11.176}, "sites": [["Nb", "4a", 0, 0, 0], ["Pd", "4b", 0, 0, 0.5], ["Pt", "8i", 0, 0, 0.2472], ["Pt", "16j", 0.25, 0.25, 0.1237]], "relaxed_in": "r²SCAN", "starting_structure": "a calculated one from the Alexandria database"}, "ground_state": {"method": "r²SCAN", "program": "dft", "energy_above_hull_meV_per_atom": 47, "magnetic_order": "none"}, "notes_on_the_results": {"notes": ["The free electrons' plasma energy is 3.98 eV (5.0 along a, 3.4 along b and 3.2 along c). The plasmon is given for light polarised along a, where the crystal conducts best. That polarisation's ε₁ first rises through zero at 8.46 eV, but with an ε₂ of 3.7 that is too damped to count as a plasmon. With such a loss a zero counts only if its width is under a fifth of its energy, and this one's width is more than that energy. That polarisation has no plasmon up to 24 eV.", "For light polarised along a, the ε₂ of the transitions between bands is already over 1 at 0.3 eV, the lowest energy that is looked at, so no onset is given.", "The absorption of a small sphere of it in water has no strong, clear peak between 0.5 and 5 eV, but rises to 76 μm² per μm³ by 5 eV. The sphere's plasmon needs ε₁ near −3.5 and a small ε₂.", "From 0.3 eV, the lowest energy that is looked at, to 1.80 eV, ε₁ is negative for one polarisation and positive for another. But to count as hyperbolic it has to be larger in size than ε₂ in both, and no such range is 0.05 eV wide. Within that stretch it comes nearest at 1.44 eV, where ε is −26 + 44i along a, −23 + 45i along b and 11 + 48i along c."]}, "run_times": {"this_property": ["r²SCAN single point with independent-particle optics (8 atoms, 480 k-points, 240-point k-mesh for the optics, 149 bands, k·p interpolation between the k-points): 2.8 min on 4 vCPUs (AMD EPYC)."]}}